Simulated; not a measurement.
{"formula": "Mg2NiCuGa4", "space_group": "Amm2", "property": "plasma frequency and Fermi velocity", "method": {"name": "r²SCAN", "program": "The DFT code and BoltzTraP2 26.3.1", "known_error": "In our tests on 28 metals, its plasma frequencies missed the measured ones by 13% in the median and were mostly too high, most of all in the magnets Fe and FeSn, at 1.7 and 2.6 times the measured."}, "notes": ["BoltzTraP2 interpolated the bands from 726 irreducible k-points. The sums over the Fermi surface are at 300 K, without spin–orbit coupling. The plasma frequency is Drude's, unscreened. All electrons are taken to have one mean free path λ, which isn't calculated. Correlations that make electrons heavier are left out."], "values": {"plasma_frequency_eV": 5.67, "rms_fermi_velocity_1e5_m_per_s": 8.81, "resistivity_times_mean_free_path_1e-16_ohm_m2": 14.3, "lowest_plasma_frequency_eV": 4.75, "highest_plasma_frequency_eV": 6.87, "resistivity_times_mean_free_path_along_best_axis_1e-16_ohm_m2": 10.3, "resistivity_times_mean_free_path_along_worst_axis_1e-16_ohm_m2": 20.1}, "structure": {"cell": {"a": 6.828, "b": 3.955, "c": 9.201}, "sites": [["Mg", "2a", 0, 0, 0], ["Mg", "2b", 0.5, 0, 0.1385], ["Ni", "2a", 0, 0, 0.2847], ["Cu", "2b", 0.5, 0, 0.8524], ["Ga", "4c", 0.1921, 0, 0.7091], ["Ga", "4c", 0.2993, 0, 0.4276]], "relaxed_in": "r²SCAN", "starting_structure": "a calculated one from the Open Quantum Materials Database"}, "ground_state": {"method": "r²SCAN", "program": "dft", "energy_above_hull_meV_per_atom": 2, "magnetic_order": "none"}, "notes_on_the_results": {"notes": ["The plasma frequency is 6.87 eV along b, 5.15 along c and 4.75 along a, with a root mean square of 5.67. On their own k-mesh, these sums have 0.25 states per eV and atom at the Fermi level.", "The resistivity times λ is 10.3 × 10⁻¹⁶ Ω m² along b, 16.1 along c and 20.1 along a, with a harmonic mean of 14.3."]}, "run_times": {"this_property": ["r²SCAN single point with band energies (8 atoms, 400 k-points, bands at 120 k-points): 29 s on 4 vCPUs (AMD EPYC).", "r²SCAN single point with band energies, 4 runs (8 atoms, 400 k-points): from 14 s (bands at 283 k-points) to 25 s (bands at 726 k-points) on 16 vCPUs (AMD EPYC), summing to 73 s.", "BoltzTraP2, band interpolation and Boltzmann transport, 3 runs (8 atoms, 5 bands): from 9 s (120 irreducible k-points) to 12 s (283 irreducible k-points) on 4 vCPUs (AMD EPYC), summing to 31 s.", "Together these used 23 vCPU-minutes."]}}